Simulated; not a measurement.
{"material": "Pb(111) on HfO₂(111) (baddeleyite structure)", "family": "metal films on oxides and halides", "design": {"metal": "Pb(111)", "substrate": "HfO2(111)"}, "interface": "Pb(111) on HfO₂(111) (baddeleyite structure)", "metal_structure": "fcc", "model": "A clean film on a clean face, at 0 K. It is strained to a common cell with at least six of its atoms to a layer, and never to a smaller one or a multiple of that, even where the two lattices match, so it usually meets the face at many different sites. The work of adhesion is the work to part them, or twice the metal's surface energy if that is less. The contact angle follows from it by the Young–Dupré equation.", "method": "r²SCAN+rVV10 with PAW at 450 eV, in the DFT code. The learned potential PET-MAD searched for the face's reconstruction and the film's placing, and DFT relaxed the lowest that it found, with the ceramic's lower half held and the film's outer layers rigid. There is no dipole correction. Each material's crystal and surface energy, and an insulator's band edges, were calculated once beforehand, and aren't among this design's timed runs.", "check_against_measurements": {"summary": "The work of adhesion was compared with published wetting, mostly read at second hand (Harding 1970, Ogino 1973, Li 1992, Gladkikh 2015, and others). Nearly all is of liquid drops, whose works were divided by 0.78, the median ratio of the liquids' measured tensions to the calculated surface energies. On 46 pairs, changes were 0.73 J/m² off, against 0.84 for predicting none, but changes of substrate alone were no better than predicting none, and Fe, Co and Ni on silica came out about 1 J/m² too low. So the least change is supported only for a change of metal. A single contact angle, fitted to all pairs, does better, at 0.60. Pairs that reacted in the laboratory were left out, though some are allowed here, such as Ti on MgO. The angle was not scored, and the height and the barrier are unchecked. Three pairs that were found later, on Y₂O₃ and BaTiO₃, were missed by 0.4 to 0.6 J/m², and leave those figures nearly as they are. Only 16 of the listed crystals were compared, so the rest are unchecked, as are films of Sb, Bi and compounds.", "properties": {"work of adhesion": {"bar": "missed, with an error in a change of 0.73 J/m² where at most 0.45 was allowed, and 73% of signs right where 80% were needed", "least_change_taken_as_resolved": "0.8 J/m²"}}, "failed": {"a work of adhesion's change between two substrates": "an error in a change of 0.68 J/m², against a bar of 0.45 and 0.60 for predicting no change"}}, "work_of_adhesion_J_per_m2": 0.44, "work_to_part_J_per_m2": 0.44, "work_to_part_before_sides_relax_J_per_m2": 0.47, "work_to_part_by_PET_MAD_J_per_m2": 0.21, "given_back_as_sides_relax_J_per_m2": {"film": 0.01, "ceramic": 0.02}, "contact_angle_degrees": 93, "metal_surface_energy_J_per_m2": 0.47, "ceramic_surface_energy_mean_of_both_faces_J_per_m2": 1.7, "first_layer_above_highest_ceramic_atom_angstrom": 2.57, "first_layer_to_nearest_ceramic_atom": {"Pb–O": {"least_angstrom": 2.59, "mean_angstrom": 3.12, "film_atoms": 14, "film_atoms_near_the_least": 2, "near_means_within_angstrom": 0.35}, "Pb–Hf": {"least_angstrom": 3.81, "mean_angstrom": 4.02, "film_atoms": 14, "film_atoms_near_the_least": 12, "near_means_within_angstrom": 0.35}}, "in_the_top_angstrom_of_a_cell_of_the_bare_face": "4 O and 1 Hf", "area_angstrom2": 146.1, "film_principal_strains": [0.0375, -0.0535], "angle_as_laid_between_film_shortest_in_plane_bond_and_face_shortest_repeat_degrees": 0.0, "k_mesh": [4, 2, 1], "electron_barrier_with_HSE06_edges_eV": 1.44, "ceramic_HSE06_gap_on_its_mesh_eV": 5.71, "barrier_range_over_the_middle_atoms_eV": 0.98, "barrier_definition": "The bulk's HSE06 conduction edge, lined up on the electrostatic potential at the slab's middle atoms, less the slab's r²SCAN+rVV10 Fermi level. The range is the span of those atoms' line-ups. That span is between single sites of a thin, relaxed slab, and isn't the mean's error. In 173 test designs the innermost atoms alone moved the mean by at most about 0.25 eV.", "bulk_HSE06_and_r2SCAN_edges_seconds_on_16_CPUs": 60, "crystals": ["HfO₂ is indexed in P21/c, with a = 5.092 Å, b = 5.184 Å, c = 5.259 Å, β = 99.3°, as DFT relaxed it."], "structure_relaxed_by_PET_MAD": {"cell_angstrom": [[7.267, 0.0, 0.0], [-2.037, 20.106, 0.0], [0.0, 0.0, 30.335]], "elements": ["O", "O", "O", "O", "O", "O", "O", "O", "O", "O", "O", "O", "Hf", "Hf", "Hf", "Hf", "Hf", "Hf", "Hf", "Hf", "Hf", "Hf", "Hf", "Hf", "O", "O", "O", "O", "O", "O", "O", "O", "O", "O", "O", "O", "O", "O", "O", "O", "O", "O", "O", "O", "O", "O", "O", "O", "Hf", "Hf", "Hf", "Hf", "Hf", "Hf", "Hf", "Hf", "Hf", "Hf", "Hf", "Hf", "O", "O", "O", "O", "O", "O", "O", "O", "O", "O", "O", "O", "O", "O", "O", "O", "O", "O", "O", "O", "O", "O", "O", "O", "Hf", "Hf", "Hf", "Hf", "Hf", "Hf", "Hf", "Hf", "Hf", "Hf", "Hf", "Hf", "O", "O", "O", "O", "O", "O", "O", "O", "O", "O", "O", "O", "Pb", "Pb", "Pb", "Pb", "Pb", "Pb", "Pb", "Pb", "Pb", "Pb", "Pb", "Pb", "Pb", "Pb", "Pb", "Pb", "Pb", "Pb", "Pb", "Pb", "Pb", "Pb", "Pb", "Pb", "Pb", "Pb", "Pb", "Pb", "Pb", "Pb", "Pb", "Pb", "Pb", "Pb", "Pb", "Pb", "Pb", "Pb", "Pb", "Pb", "Pb", "Pb", "Pb", "Pb", "Pb", "Pb", "Pb", "Pb", "Pb", "Pb", "Pb", "Pb", "Pb", "Pb", "Pb", "Pb"], "positions_angstrom": [[3.306, 3.54, 5.5], [0.205, 10.242, 5.5], [4.37, 16.944, 5.5], [6.206, 2.864, 5.762], [3.104, 9.566, 5.762], [0.003, 16.268, 5.762], [1.013, 5.406, 5.832], [5.178, 12.108, 5.832], [2.077, 18.809, 5.832], [4.812, 6.222, 6.024], [1.711, 12.924, 6.024], [-1.39, 19.626, 6.024], [2.962, 5.24, 6.432], [-0.14, 11.941, 6.432], [4.026, 18.643, 6.432], [6.527, 4.831, 6.506], [3.426, 11.533, 6.506], [0.325, 18.235, 6.506], [4.325, 2.302, 6.684], [1.224, 9.004, 6.684], [5.389, 15.706, 6.684], [0.366, 1.568, 6.77], [4.532, 8.27, 6.77], [1.431, 14.972, 6.77], [5.73, 0.674, 7.08], [2.629, 7.376, 7.08], [-0.473, 14.078, 7.08], [2.417, 1.566, 7.152], [-0.684, 8.268, 7.152], [3.481, 14.97, 7.152], [4.611, 4.088, 7.614], [1.51, 10.79, 7.614], [-1.591, 17.492, 7.614], [0.294, 3.426, 7.744], [4.459, 10.128, 7.744], [1.358, 16.83, 7.744], [-0.493, 5.786, 8.302], [3.672, 12.488, 8.302], [0.571, 19.19, 8.302], [2.439, 5.121, 8.471], [-0.662, 11.823, 8.471], [3.503, 18.525, 8.471], [0.431, 0.906, 8.705], [4.596, 7.608, 8.705], [1.495, 14.31, 8.705], [4.34, 1.838, 8.887], [1.239, 8.54, 8.887], [5.405, 15.242, 8.887], [2.438, 0.87, 9.251], [-0.664, 7.572, 9.251], [3.502, 14.274, 9.251], [5.83, 0.379, 9.336], [2.729, 7.081, 9.336], [-0.372, 13.783, 9.336], [0.58, 4.411, 9.484], [4.746, 11.113, 9.484], [1.645, 17.815, 9.484], [3.981, 3.915, 9.609], [0.881, 10.621, 9.605], [5.048, 17.318, 9.609], [2.129, 2.945, 9.968], [6.295, 9.645, 9.968], [3.193, 16.346, 9.969], [5.993, 3.884, 10.17], [2.89, 10.583, 10.17], [-0.211, 17.287, 10.174], [0.876, 6.362, 10.371], [5.043, 13.06, 10.368], [1.942, 19.766, 10.371], [3.805, 5.711, 10.552], [0.707, 12.41, 10.548], [4.866, 19.109, 10.552], [6.116, 1.36, 11.121], [3.014, 8.061, 11.122], [-0.088, 14.763, 11.119], [1.805, 0.707, 11.242], [5.982, 7.415, 11.254], [2.881, 14.113, 11.25], [4.007, 3.249, 11.749], [0.901, 9.941, 11.75], [5.066, 16.637, 11.756], [0.712, 4.121, 11.794], [4.879, 10.815, 11.786], [1.78, 17.515, 11.792], [6.061, 3.203, 12.085], [2.955, 9.913, 12.088], [-0.144, 16.614, 12.096], [2.113, 2.5, 12.15], [6.272, 9.219, 12.143], [3.167, 15.915, 12.15], [5.145, 20.06, 12.322], [4.068, 6.661, 12.326], [0.965, 13.368, 12.324], [0.363, 6.235, 12.389], [4.534, 12.934, 12.387], [1.435, 19.646, 12.396], [5.792, 5.278, 12.82], [2.696, 11.968, 12.817], [-0.407, 18.679, 12.816], [2.303, 6.116, 13.056], [-0.797, 12.808, 13.04], [3.382, 19.511, 13.054], [0.237, 1.923, 13.102], [4.398, 8.628, 13.102], [1.295, 15.325, 13.099], [3.12, 1.242, 13.375], [0.007, 7.945, 13.4], [4.164, 14.63, 13.404], [1.937, 22.789, 16.074], [5.549, 22.776, 16.091], [3.722, 25.65, 16.133], [1.882, 28.542, 16.068], [7.354, 25.657, 16.077], [5.52, 28.526, 15.921], [3.674, 31.401, 16.092], [1.855, 34.34, 15.944], [7.351, 31.403, 16.073], [5.478, 34.28, 16.127], [3.65, 37.156, 16.07], [3.764, 19.9, 16.054], [7.259, 37.15, 16.099], [7.399, 19.937, 16.136], [1.952, 20.788, 18.886], [5.572, 20.783, 18.918], [3.733, 23.654, 18.898], [1.883, 26.523, 18.903], [7.366, 23.651, 18.902], [5.527, 26.524, 18.902], [3.665, 29.384, 18.899], [1.842, 32.247, 18.878], [7.327, 29.395, 18.906], [5.467, 32.235, 18.849], [3.629, 35.137, 18.895], [1.778, 37.994, 18.848], [7.251, 35.126, 18.902], [5.406, 38.001, 18.87], [2.07, 18.606, 21.974], [5.703, 18.606, 21.974], [3.855, 21.478, 21.974], [2.007, 24.35, 21.974], [7.488, 21.478, 21.974], [5.64, 24.35, 21.974], [3.792, 27.223, 21.974], [1.944, 30.095, 21.974], [7.425, 27.223, 21.974], [5.577, 30.095, 21.974], [3.729, 32.967, 21.974], [1.881, 35.839, 21.974], [7.362, 32.967, 21.974], [5.514, 35.839, 21.974], [2.028, 22.436, 24.835], [5.661, 22.436, 24.835], [3.813, 25.308, 24.835], [1.965, 28.18, 24.835], [7.446, 25.308, 24.835], [5.598, 28.18, 24.835], [3.75, 31.052, 24.835], [1.902, 33.924, 24.835], [7.384, 31.052, 24.835], [5.535, 33.924, 24.835], [3.687, 36.797, 24.835], [3.876, 19.563, 24.835], [7.32, 36.797, 24.835], [7.509, 19.563, 24.835]]}, "structure_relaxed_by_DFT": {"cell_angstrom": [[7.267, 0.0, 0.0], [-2.037, 20.106, 0.0], [0.0, 0.0, 30.335]], "elements": ["O", "O", "O", "O", "O", "O", "O", "O", "O", "O", "O", "O", "Hf", "Hf", "Hf", "Hf", "Hf", "Hf", "Hf", "Hf", "Hf", "Hf", "Hf", "Hf", "O", "O", "O", "O", "O", "O", "O", "O", "O", "O", "O", "O", "O", "O", "O", "O", "O", "O", "O", "O", "O", "O", "O", "O", "Hf", "Hf", "Hf", "Hf", "Hf", "Hf", "Hf", "Hf", "Hf", "Hf", "Hf", "Hf", "O", "O", "O", "O", "O", "O", "O", "O", "O", "O", "O", "O", "O", "O", "O", "O", "O", "O", "O", "O", "O", "O", "O", "O", "Hf", "Hf", "Hf", "Hf", "Hf", "Hf", "Hf", "Hf", "Hf", "Hf", "Hf", "Hf", "O", "O", "O", "O", "O", "O", "O", "O", "O", "O", "O", "O", "Pb", "Pb", "Pb", "Pb", "Pb", "Pb", "Pb", "Pb", "Pb", "Pb", "Pb", "Pb", "Pb", "Pb", "Pb", "Pb", "Pb", "Pb", "Pb", "Pb", "Pb", "Pb", "Pb", "Pb", "Pb", "Pb", "Pb", "Pb", "Pb", "Pb", "Pb", "Pb", "Pb", "Pb", "Pb", "Pb", "Pb", "Pb", "Pb", "Pb", "Pb", "Pb", "Pb", "Pb", "Pb", "Pb", "Pb", "Pb", "Pb", "Pb", "Pb", "Pb", "Pb", "Pb", "Pb", "Pb"], "positions_angstrom": [[3.306, 3.54, 5.5], [0.205, 10.242, 5.5], [4.37, 16.944, 5.5], [6.206, 2.864, 5.762], [3.104, 9.566, 5.762], [0.003, 16.268, 5.762], [1.013, 5.406, 5.832], [5.178, 12.108, 5.832], [2.077, 18.809, 5.832], [4.812, 6.222, 6.024], [1.711, 12.924, 6.024], [-1.39, 19.626, 6.024], [2.962, 5.24, 6.432], [-0.14, 11.941, 6.432], [4.026, 18.643, 6.432], [6.527, 4.831, 6.506], [3.426, 11.533, 6.506], [0.325, 18.235, 6.506], [4.325, 2.302, 6.684], [1.224, 9.004, 6.684], [5.389, 15.706, 6.684], [0.366, 1.568, 6.77], [4.532, 8.27, 6.77], [1.431, 14.972, 6.77], [5.73, 0.674, 7.08], [2.629, 7.376, 7.08], [-0.473, 14.078, 7.08], [2.417, 1.566, 7.152], [-0.684, 8.268, 7.152], [3.481, 14.97, 7.152], [4.611, 4.088, 7.614], [1.51, 10.79, 7.614], [-1.591, 17.492, 7.614], [0.294, 3.426, 7.744], [4.459, 10.128, 7.744], [1.358, 16.83, 7.744], [-0.493, 5.786, 8.302], [3.672, 12.488, 8.302], [0.571, 19.19, 8.302], [2.439, 5.121, 8.471], [-0.662, 11.823, 8.471], [3.503, 18.525, 8.471], [0.431, 0.906, 8.705], [4.596, 7.608, 8.705], [1.495, 14.31, 8.705], [4.34, 1.838, 8.887], [1.239, 8.54, 8.887], [5.405, 15.242, 8.887], [2.438, 0.87, 9.251], [-0.664, 7.572, 9.251], [3.502, 14.274, 9.251], [5.83, 0.379, 9.336], [2.729, 7.081, 9.336], [-0.372, 13.783, 9.336], [0.58, 4.411, 9.484], [4.746, 11.113, 9.484], [1.645, 17.815, 9.484], [3.986, 3.912, 9.628], [0.885, 10.617, 9.626], [5.052, 17.314, 9.631], [2.122, 2.945, 9.948], [6.288, 9.644, 9.949], [3.186, 16.346, 9.949], [5.994, 3.878, 10.143], [2.891, 10.576, 10.142], [-0.209, 17.281, 10.146], [0.874, 6.362, 10.353], [5.042, 13.061, 10.349], [1.94, 19.768, 10.356], [3.811, 5.712, 10.527], [0.714, 12.411, 10.524], [4.872, 19.112, 10.529], [6.135, 1.367, 11.088], [3.029, 8.066, 11.09], [-0.071, 14.77, 11.086], [1.814, 0.712, 11.218], [5.991, 7.415, 11.228], [2.89, 14.114, 11.223], [4.014, 3.228, 11.704], [0.909, 9.923, 11.711], [5.076, 16.619, 11.71], [0.701, 4.108, 11.756], [4.868, 10.802, 11.744], [1.77, 17.507, 11.752], [6.062, 3.199, 12.084], [2.96, 9.909, 12.086], [-0.137, 16.609, 12.094], [2.111, 2.498, 12.148], [6.27, 9.214, 12.145], [3.169, 15.908, 12.152], [5.159, 20.05, 12.319], [4.081, 6.651, 12.318], [0.982, 13.357, 12.32], [0.359, 6.219, 12.38], [4.536, 12.92, 12.381], [1.436, 19.63, 12.394], [5.767, 5.273, 12.759], [2.673, 11.964, 12.757], [-0.429, 18.677, 12.754], [2.311, 6.089, 12.981], [-0.787, 12.786, 12.959], [3.389, 19.492, 12.984], [0.245, 1.912, 13.07], [4.405, 8.614, 13.069], [1.306, 15.314, 13.063], [3.138, 1.235, 13.328], [0.027, 7.933, 13.345], [4.184, 14.62, 13.349], [2.029, 22.769, 15.857], [5.574, 22.792, 15.929], [3.75, 25.676, 15.958], [1.862, 28.51, 15.978], [7.39, 25.602, 15.897], [5.623, 28.531, 15.863], [3.665, 31.37, 15.873], [1.846, 34.321, 15.943], [7.364, 31.421, 15.892], [5.502, 34.271, 15.976], [3.647, 37.129, 15.881], [3.834, 19.906, 15.928], [7.262, 37.197, 15.892], [7.381, 19.927, 15.986], [1.98, 20.788, 18.725], [5.596, 20.759, 18.783], [3.741, 23.65, 18.696], [1.926, 26.53, 18.762], [7.402, 23.656, 18.715], [5.541, 26.499, 18.767], [3.719, 29.394, 18.735], [1.881, 32.238, 18.72], [7.338, 29.405, 18.778], [5.473, 32.233, 18.649], [3.673, 35.162, 18.745], [1.76, 37.969, 18.655], [7.258, 35.094, 18.77], [5.45, 38.005, 18.647], [2.023, 18.624, 21.668], [5.657, 18.624, 21.668], [3.808, 21.497, 21.668], [1.96, 24.369, 21.668], [7.442, 21.497, 21.668], [5.594, 24.369, 21.668], [3.746, 27.241, 21.668], [1.897, 30.113, 21.668], [7.379, 27.241, 21.668], [5.531, 30.113, 21.668], [3.682, 32.986, 21.668], [1.834, 35.858, 21.668], [7.316, 32.986, 21.668], [5.468, 35.858, 21.668], [1.981, 22.454, 24.528], [5.615, 22.454, 24.528], [3.766, 25.326, 24.528], [1.918, 28.199, 24.528], [7.4, 25.326, 24.528], [5.552, 28.199, 24.528], [3.704, 31.071, 24.528], [1.855, 33.943, 24.528], [7.337, 31.071, 24.528], [5.489, 33.943, 24.528], [3.641, 36.815, 24.528], [3.83, 19.582, 24.528], [7.274, 36.815, 24.528], [7.463, 19.582, 24.528]]}, "run_times": ["search of a film's placings with PET-MAD (164 atoms): 129 s on 16 vCPUs (AMD EPYC).", "r²SCAN+rVV10 relaxation of a slab, 5 runs (56 to 164 atoms): 207 to 1,544 s each on 16 vCPUs (AMD EPYC, Intel Xeon).", "r²SCAN+rVV10 levels of a slab (164 atoms): 185 s on 16 vCPUs (AMD EPYC)."]}